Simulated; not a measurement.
{"formula": "Y2ScGa2", "space_group": "P4/mbm", "property": "optical response and colour of a metal", "method": {"name": "r²SCAN", "program": "dft", "known_error": "In our tests on 21 metals, its reflectance near 633 nm missed the measured one by 4 percentage points in the median, but by 19 to 28 in copper, TiN and AuAl₂, and in an earlier test by 38 in VN."}, "notes": ["The spectrum is that of independent particles, without local fields or spin–orbit coupling. The free electrons' damping isn't calculated, but taken as 0.1 eV. The transitions between bands are smeared by 0.1 eV, and their lifetimes, which would smooth peaks and dips, are left out.", "A reflectance is a flat surface's at normal incidence, and the colour is that of its mirror reflection in daylight. They and ε are means over polarisations. The film is free-standing and has that mean ε, and the sunlight is AM1.5G. The sphere is far smaller than the wavelength, and a value for a range is a mean over photon energy. The dip is the lowest clear local minimum from 390 to 750 nm, and its place is only rough.", "The lowest plasmon is taken as the first energy at which ε₁ rises through zero with an ε₂ under 2, or under 5 if that zero is sharp. The strongest peak of energy loss can lie far higher. Over 8 eV ε₁ often grazes zero, so the plasmon can be many eV wide, and another zero could have counted. Its energy hasn't been tested against measurement."], "values": {"unscreened_plasma_energy_of_free_electrons_eV": 2.01, "least_unscreened_plasma_energy_over_polarisations_eV": 1.63, "polarisation_of_plasmon_and_onset": "along c", "lowest_plasmon_eV": 13.55, "interband_onset_eV": null, "reflectance_percent": {"450 nm": 42, "550 nm": 42, "633 nm": 56, "650 nm": 58}, "permittivity_at_633_nm": {"ε1": -5.3, "ε2": 11}, "dip_in_reflectance": {"wavelength_nm": 500, "reflectance_percent": 37}, "interband_ε2": {"0.5 eV": 45, "0.75 eV": 36, "1 eV": 46, "1.25 eV": 38, "1.5 eV": 25, "2 eV": 10, "3 eV": 8.1, "5 eV": 10}, "plasmonic_quality_−ε1/ε2_at_633_nm": 0.49, "colour_CIELAB": {"L*": 73, "a*": 11, "b*": 5, "C*": 12}, "sunlight_absorbed_by_an_opaque_piece_percent": 45, "daylight_through_a_10_nm_film_percent": 45, "width_of_hyperbolic_range_eV": 0.0, "absorption_of_a_small_sphere_in_water_um2_per_um3": {"400 to 700 nm": 24, "700 to 1350 nm": 5.1}, "mean_interband_ε2_from_800_to_2500_nm": 38}, "structure": {"cell": {"a": 7.493, "c": 4.243}, "sites": [["Y", "4g", 0.1762, 0.6762, 0], ["Sc", "2b", 0, 0, 0.5], ["Ga", "4h", 0.3779, 0.8779, 0.5]], "relaxed_in": "r²SCAN", "starting_structure": "a calculated one from the Open Quantum Materials Database"}, "ground_state": {"method": "r²SCAN", "program": "dft", "energy_above_hull_meV_per_atom": 10, "magnetic_order": "none"}, "notes_on_the_results": {"notes": ["The free electrons' plasma energy is 2.01 eV (1.6 across c and 2.6 along c). The plasmon is given for light polarised along c, where the crystal conducts best. That polarisation's ε₁ first rises through zero at 0.37 eV, but with an ε₂ of 33 that is too damped to count as a plasmon. The lowest zero that is sharp, or has little loss, is the plasmon at 13.55 eV.", "Up to 8 eV, the mean ε₂ of the transitions between bands has local peaks of 46 at 1.0 eV, 11 at 2.7 eV and 11 at 5.2 eV. For light polarised along c, the ε₂ of the transitions between bands is already over 1 at 0.3 eV, the lowest energy that is looked at, so no onset is given. A clear window, in which it stays under 1 just above the plasmon, is looked for only where the plasmon lies under 5 eV.", "At 633 nm, by axis, ε is −7.8 + 11i across c and −0.26 + 11i along c. Depending on the polarisation, it reflects 62% across c and 44% along c, a contrast of 19 points by the unrounded values.", "Between 0.5 and 5 eV, a small sphere of it in water absorbs with its most prominent peak at 3.48 eV, where its cross-section for each volume is 39 μm² per μm³ and ε is 0.46 + 6.8i for the polarisation that absorbs most. The sphere's plasmon needs ε₁ near −3.5 and a small ε₂.", "From 2.70 eV to 3.18 eV, ε₁ is negative for one polarisation and positive for another, and that is the widest of several such stretches. But to count as hyperbolic it has to be larger in size than ε₂ in both, and no such range is 0.05 eV wide. Within that stretch it comes nearest at 2.77 eV, where ε is 1.9 + 8.5i across c and −3.8 + 15i along c."]}, "run_times": {"this_property": ["r²SCAN single point with independent-particle optics (10 atoms, 224 k-points, 97 empty bands, k·p interpolation between the k-points): 17 min on 4 vCPUs (AMD EPYC)."]}}